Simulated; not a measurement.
{"formula": "Sc2O3", "space_group": "Ia-3", "property": "a dopant's or impurity's charge states, levels and formation energy", "of": {"defect": "interstitial Pd"}, "series": ["Guests between the atoms in Sc2O3 (Ia-3)", "Pd between the atoms in different crystals"], "results": {"r²SCAN": {"method": {"name": "r²SCAN supercell at one k-point, searched from several starting structures in PBEsol, corrected for its size, and set against HSE06's band edges, with the energies of the states that are stable or nearly so from a larger supercell of 160 atoms", "program": "VASP 6.6.1 for the supercells and the alignment of the band edges, and our DFT code for the host's permittivities, gap in HSE06 and competing phases, with our own scripts for the search, the relaxations and the size correction", "known_error": "As it's run here, against 10 measured levels of interstitials (all in Si or Ge), this method was 0.08 eV off on average, or 7% of the gap (18% at worst), where guessing mid-gap is 27% off. Any that it didn't find in the gap (2) count as at its edge. That passed our mark. As it's run here, against 33 measured levels of 4d and 5d metals on a site (21 in Si or Ge), this method was 0.18 eV off on average, or 14% of the gap (35% at worst), and mostly too high, where guessing mid-gap is 26% off. Any that it didn't find in the gap (5) count as at its edge. That passed our mark. The tests of the method as it's run here weren't blind: the calculation, and our rules for which values count, were refined after results on those cases had been seen, though nothing was fitted to them. Formation energies were checked only for 8 interstitial 3d metals in Si, and were 0.43 eV (16%) from measured ones on average, and mostly too low.", "formation_energies": "They are VASP's, all lowered by 0.19 eV, which is our DFT code's difference from it on single points at a charge of +1, each with its own elements. That is because VASP's PAW files here are lighter."}, "values": {"host_band_gap_in_HSE06_eV": 5.69, "stable_charges": [4, 3, 2, 1, 0], "further_charges_may_be_stable": true, "transition_levels": [{"charges": "+4/+3", "above_valence_band_eV": 1.04, "below_conduction_band_eV": 4.66}, {"charges": "+3/+2", "above_valence_band_eV": 1.35, "below_conduction_band_eV": 4.35}, {"charges": "+2/+1", "above_valence_band_eV": 2.29, "below_conduction_band_eV": 3.4}, {"charges": "+1/0", "above_valence_band_eV": 2.89, "below_conduction_band_eV": 2.8}], "formation_energy_with_fermi_level_at_valence_band_top_eV": {"+4": -2.89, "+3": -1.85, "+2": -0.5, "+1": 1.79, "0": 4.68}, "formation_energy_with_fermi_level_in_mid_gap_eV": 4.63, "growth_for_these_energies": {"favours_the_defect": "most", "chemical_potentials_from_elements_at_0_K_eV": {"Pd": 0.0}, "in_equilibrium_with": ["elemental Pd"]}, "unpaired_electrons": {"+4": 0, "+3": 1, "+2": 2, "+1": 1, "0": 0}}, "bader_charges": {"method": "Bader's partition of r²SCAN's density in our DFT code, on VASP's structures and spins, in units of e. They are usually much smaller than formal charges.", "by_the_cell's_charge": {"+4": {"guest": 1.26, "nearest_neighbours": [{"element": "O", "count": 6, "mean_charge": -1.2, "in_the_perfect_crystal": -1.4}]}, "+3": {"guest": 1.01, "nearest_neighbours": [{"element": "O", "count": 6, "mean_charge": -1.25, "in_the_perfect_crystal": -1.4}]}, "+2": {"guest": 0.78, "nearest_neighbours": [{"element": "O", "count": 6, "mean_charge": -1.31, "in_the_perfect_crystal": -1.4}]}, "+1": {"guest": 0.5, "nearest_neighbours": [{"element": "Sc", "count": 4, "mean_charge": 2.04, "in_the_perfect_crystal": 2.1}, {"element": "O", "count": 6, "mean_charge": -1.34, "in_the_perfect_crystal": -1.4}]}, "0": {"guest": 0.07, "nearest_neighbours": [{"element": "Sc", "count": 3, "mean_charge": 1.99, "in_the_perfect_crystal": 2.09}, {"element": "O", "count": 3, "mean_charge": -1.33, "in_the_perfect_crystal": -1.4}]}}}, "second_code": {"method": "Our DFT code repeated the stable states in r²SCAN as single points on VASP's structures and spins, with its own PAW files and its own energies of the elements. It then searched each for a lower electronic state, with the spin free and the atoms held. The structures, the band edges, any change in a larger supercell and any hydrogen-like estimate are taken from the first calculation, so those aren't checked.", "levels_above_valence_band": {"(+4/+3)": {"VASP_eV": 1.04, "dft_eV": 1.1, "difference_as_percent_of_the_gap": 1.0}, "(+3/+2)": {"VASP_eV": 1.35, "dft_eV": 1.38, "difference_as_percent_of_the_gap": 0.5}, "(+2/+1)": {"VASP_eV": 2.29, "dft_eV": 2.29, "difference_as_percent_of_the_gap": -0.1}, "(+1/0)": {"VASP_eV": 2.89, "dft_eV": 2.86, "difference_as_percent_of_the_gap": -0.4}}, "formation_energy_from_the_elements_in_mid_gap": {"VASP_eV": 4.82, "dft_eV": 4.63, "difference_as_percent": -3.9}, "search_by_charge": {"+4": "It found no state more than 0.05 eV lower.", "+3": "It found no state more than 0.05 eV lower.", "+2": "It found no state more than 0.05 eV lower.", "+1": "It found no state more than 0.05 eV lower.", "0": "It found no state more than 0.05 eV lower."}}, "g0w0": {"method": "Our DFT code ran G₀W₀ from r²SCAN, without spin–orbit coupling, on the host's own cell, with a k-mesh of 2×2×2, and on the defect's closed shells, with the supercell's 80 sites and one k-point. A closed shell's quasiparticle gives the level with the atoms held, and our own code corrects that for the cell's size, taking its charge as a point. VASP's energy of the relaxation that follows is added where an electron leaves, and subtracted where one arrives. A level that takes several electrons at once is the mean of its steps. These levels weren't converged in the cell's size or checked against measurements, and a d or f level can depend strongly on the functional from which G₀W₀ starts.", "host's_gap_eV": 6.34, "levels": {"(+4/+3)": {"r²SCAN's_level_as_percent_of_HSE06's_gap": 18, "G₀W₀'s_level_above_its_valence_band_eV": 1.05, "as_percent_of_its_gap": 17, "steps": [{"from_charge": 4, "to_charge": 3, "G₀W₀'s_level_with_the_atoms_held_eV": 2.33, "r²SCAN's_relaxation_energy_eV": 1.21, "change_in_a_larger_supercell_eV": -0.06}]}, "(+1/0)": {"r²SCAN's_level_as_percent_of_HSE06's_gap": 51, "G₀W₀'s_level_above_its_valence_band_eV": 3.08, "as_percent_of_its_gap": 48, "steps": [{"from_charge": 0, "to_charge": 1, "G₀W₀'s_level_with_the_atoms_held_eV": 1.37, "r²SCAN's_relaxation_energy_eV": 1.69, "change_in_a_larger_supercell_eV": 0.01}]}}}}, "HSE06": {"method": {"name": "HSE06 supercell at one k-point, with the atoms relaxed from where r²SCAN left them after a search in PBEsol, and corrected for its size, with r²SCAN's changes of energy in a larger supercell of 160 atoms", "program": "Our DFT code, after the semilocal runs in VASP 6.6.1, with our own scripts for the search, the relaxations and the size correction", "known_error": "As it's run here, against 9 measured levels of interstitials (all in Si or Ge), this method was 0.13 eV off on average, or 12% of the gap (28% at worst), where guessing mid-gap is 26% off. Any that it didn't find in the gap (2) count as at its edge. That missed our pass mark, since it lacked over a fifth of the levels. It gave no value for 1 more. As it's run here, against 33 measured levels of 4d and 5d metals on a site (21 in Si or Ge), this method was 0.12 eV off on average, or 10% of the gap (32% at worst), and mostly too high, where guessing mid-gap is 26% off. Any that it didn't find in the gap (6) count as at its edge. That passed our mark. The tests of the method as it's run here weren't blind: the calculation, and our rules for which values count, were refined after results on those cases had been seen, though nothing was fitted to them."}, "values": {"host_band_gap_eV": 5.71, "stable_charges": [4, 3, 2, 1, 0], "further_charges_may_be_stable": true, "transition_levels": [{"charges": "+4/+3", "above_valence_band_eV": 1.07, "below_conduction_band_eV": 4.64}, {"charges": "+3/+2", "above_valence_band_eV": 1.3, "below_conduction_band_eV": 4.42}, {"charges": "+2/+1", "above_valence_band_eV": 2.28, "below_conduction_band_eV": 3.43}, {"charges": "+1/0", "above_valence_band_eV": 2.98, "below_conduction_band_eV": 2.73}]}}, "DD-RSH-CAM": {"method": {"name": "DD-RSH-CAM supercell at one k-point, with the atoms relaxed from where r²SCAN left them after a search in PBEsol, and corrected for its size, with r²SCAN's changes of energy in a larger supercell of 160 atoms", "program": "Our DFT code, after the semilocal runs in VASP 6.6.1, with our own scripts for the search, the relaxations and the size correction", "known_error": "As it's run here, against 9 measured levels of interstitials (all in Si or Ge), this method was 0.23 eV off on average, or 20% of the gap (54% at worst), and mostly too high, where guessing mid-gap is 26% off. Any that it didn't find in the gap (2) count as at its edge. That missed our pass mark, since it lacked over a fifth of the levels. It gave no value for 1 more. As it's run here, against 31 measured levels of 4d and 5d metals on a site (21 in Si or Ge), this method was 0.17 eV off on average, or 13% of the gap (32% at worst), and mostly too high, where guessing mid-gap is 25% off. Any that it didn't find in the gap (6) count as at its edge. That passed our mark. It gave no value for 2 more. The tests of the method as it's run here weren't blind: the calculation, and our rules for which values count, were refined after results on those cases had been seen, though nothing was fitted to them."}, "values": {"host_band_gap_eV": 7.28, "stable_charges": [4, 3, 2, 1, 0], "further_charges_may_be_stable": true, "transition_levels": [{"charges": "+4/+3", "above_valence_band_eV": 1.73, "below_conduction_band_eV": 5.55}, {"charges": "+3/+2", "above_valence_band_eV": 1.81, "below_conduction_band_eV": 5.47}, {"charges": "+2/+1", "above_valence_band_eV": 3.11, "below_conduction_band_eV": 4.17}, {"charges": "+1/0", "above_valence_band_eV": 4.02, "below_conduction_band_eV": 3.26}]}}}, "agreement": "The functionals r²SCAN, HSE06 and DD-RSH-CAM agree that this defect can turn positive (a donor level), and that it is stable at a charge of +4, +3, +2, +1 and 0. A level counts here however deep it is, and needn't dope the crystal. Further charges may be stable in each. Of the levels that can be compared, (+4/+3) differs most: r²SCAN, HSE06 and DD-RSH-CAM put it 18%, 19% and 24% of the way up their gaps, and differ by 6% of the gap. These results aren't independent: the hybrids start from r²SCAN's structures and spins, or from each other's, and try no other charge, and r²SCAN takes HSE06's band edges.", "formation_energy_from_the_elements_in_mid_gap": {"about": "The guest comes from its element at 0 K, and any atom that it replaces returns to its own, so no compound limits their chemical potentials. The Fermi level is in the middle of HSE06's gap, and each method has its own lowest charge there. The elements have r²SCAN's structures and magnetic orders in each method, but for weak moments and moves worth under 0.05 eV, and any change that r²SCAN found in a larger supercell is added in each. Unless it's noted otherwise, the r²SCAN and rev-vdW-DF2 values are VASP's, shifted by our DFT code's difference from it on single points in r²SCAN. The HSE06 value comes from the same code and supercells as its levels, with no dispersion forces. The rev-vdW-DF2 value comes from single points in VASP on r²SCAN's structures and spins, at each charge within 0.5 eV of the lowest in r²SCAN. HSE06's and rev-vdW-DF2's formation energies haven't been checked against measurements. The charge in mid-gap is +1 in r²SCAN, +1 in HSE06, 0 in rev-vdW-DF2. HSE06's value rests on elemental Pd, and a hybrid is poorly suited to a metal with partly filled d bands.", "r²SCAN": {"program": "VASP, shifted towards our DFT code", "charge": 1, "energy_eV": 4.63}, "HSE06": {"program": "our DFT code", "charge": 1, "energy_eV": 4.39, "by_charge_with_fermi_level_at_valence_band_top_eV": {"+4": -3.12, "+3": -2.04, "+2": -0.75, "+1": 1.53, "0": 4.52}}, "rev-vdW-DF2": {"program": "VASP, shifted towards our DFT code", "charge": 0, "energy_eV": 4.47}, "agreement": {"on_the_sign": "they agree", "spread_eV": 0.24, "spread_as_percent_of_the_mean_size": 5}}, "explaining_quantities": {"about": "These are for the first supercell, and the charges that came out stable, except those whose energy is only an estimate. Each functional relaxes from the last one's structure, and stops once it's predicted to gain under 8 meV more (16 in r²SCAN, after its first step), so distances may be a few hundredths of an Å off its own minimum, or still the last one's. One k-point can split bonds that should be equal, by as much as 6% for a soft centre in a narrow gap, and so a splitting of that size doesn't show a real distortion. A guest's move off its site may be false too. Orbitals are Kohn–Sham ones at the supercell's one k-point, which misses the band edges, and count from that functional's own valence-band top with no correction for the cell's charge, so they aren't transition levels. The nearest atoms needn't all be bonded.", "host_band_edges_on_r²SCAN's_structure_with_the_mean_potentials_aligned": {"r²SCAN": {"valence_band_top_eV": 0.0, "conduction_band_bottom_eV": 4.45}, "HSE06": {"valence_band_top_eV": -0.68, "conduction_band_bottom_eV": 5.02}}, "host_static_permittivity_in_r²SCAN_principal_values": [15.6, 15.6, 15.6], "r²SCAN": {"moments_and_shares": "within VASP's atomic spheres", "by_charge": {"+4": {"nearest_atoms_Å": {"O": [2.02, 2.02, 2.02, 2.02, 2.02, 2.02]}, "largest_move_of_a_host_atom_Å": 0.25, "the_cell's_moment_μB": 0, "highest_filled_orbital": {"eV": -0.18, "percent_on_the_guest": 0}, "lowest_empty_orbital": {"eV": 1.64, "percent_on_the_guest": 49}}, "+3": {"no_atom_moved_in_this_functional": true, "nearest_atoms_Å": {"O": [2.03, 2.03, 2.05, 2.05, 2.21, 2.21]}, "largest_move_of_a_host_atom_Å": 0.22, "the_cell's_moment_μB": 1, "moment_on_the_guest_μB": 0.51, "highest_filled_orbital": {"eV": 0.69, "percent_on_the_guest": 45}, "lowest_empty_orbital": {"eV": 1.77, "percent_on_the_guest": 51}}, "+2": {"no_atom_moved_in_this_functional": true, "nearest_atoms_Å": {"O": [2.17, 2.18, 2.18, 2.18, 2.18, 2.18], "Sc": [2.66, 2.66, 2.66, 2.66, 2.66, 2.66]}, "largest_move_of_a_host_atom_Å": 0.18, "the_cell's_moment_μB": 2, "moment_on_the_guest_μB": 1.12, "highest_filled_orbital": {"eV": 0.86, "percent_on_the_guest": 46}, "lowest_empty_orbital": {"eV": 2.38, "percent_on_the_guest": 60}}, "+1": {"nearest_atoms_Å": {"O": [2.17, 2.2, 2.25, 2.33, 2.36, 2.48], "Sc": [2.48, 2.49, 2.52, 2.61]}, "largest_move_of_a_host_atom_Å": 0.34, "the_cell's_moment_μB": 1, "moment_on_the_guest_μB": 0.67, "highest_filled_orbital": {"eV": 1.78, "percent_on_the_guest": 64}, "lowest_empty_orbital": {"eV": 2.74, "percent_on_the_guest": 67}}, "0": {"nearest_atoms_Å": {"O": [2.16, 2.16, 2.16], "Sc": [2.41, 2.41, 2.42]}, "largest_move_of_a_host_atom_Å": 0.23, "the_cell's_moment_μB": 0, "highest_filled_orbital": {"eV": 1.31, "percent_on_the_guest": 64}, "lowest_empty_orbital": {"eV": 4.6, "percent_on_the_guest": 16}}}}, "HSE06": {"moments_and_shares": "Hirshfeld's and Voronoi's, in our DFT code", "by_charge": {"+4": {"nearest_atoms_Å": {"O": [1.99, 1.99, 1.99, 1.99, 1.99, 1.99]}, "largest_move_of_a_host_atom_Å": 0.24, "the_cell's_moment_μB": 0, "highest_filled_orbital": {"eV": -0.19, "percent_on_the_guest": 0}, "lowest_empty_orbital": {"eV": 3.16, "percent_on_the_guest": 42}}, "+3": {"nearest_atoms_Å": {"O": [2.02, 2.02, 2.02, 2.02, 2.21, 2.21]}, "largest_move_of_a_host_atom_Å": 0.22, "the_cell's_moment_μB": 1, "moment_on_the_guest_μB": 0.52, "highest_filled_orbital": {"eV": 0.64, "percent_on_the_guest": 35}, "lowest_empty_orbital": {"eV": 3.13, "percent_on_the_guest": 49}}, "+2": {"nearest_atoms_Å": {"O": [2.17, 2.17, 2.17, 2.17, 2.17, 2.17], "Sc": [2.67, 2.67, 2.67, 2.67, 2.67, 2.67]}, "largest_move_of_a_host_atom_Å": 0.19, "the_cell's_moment_μB": 2, "moment_on_the_guest_μB": 1.17, "highest_filled_orbital": {"eV": 0.85, "percent_on_the_guest": 37}, "lowest_empty_orbital": {"eV": 3.85, "percent_on_the_guest": 56}}, "+1": {"nearest_atoms_Å": {"O": [2.17, 2.2, 2.25, 2.32, 2.36, 2.46], "Sc": [2.49, 2.49, 2.53, 2.6]}, "largest_move_of_a_host_atom_Å": 0.33, "the_cell's_moment_μB": 1, "moment_on_the_guest_μB": 0.69, "highest_filled_orbital": {"eV": 1.71, "percent_on_the_guest": 54}, "lowest_empty_orbital": {"eV": 4.34, "percent_on_the_guest": 63}}, "0": {"nearest_atoms_Å": {"O": [2.15, 2.16, 2.16], "Sc": [2.42, 2.42, 2.42]}, "largest_move_of_a_host_atom_Å": 0.24, "the_cell's_moment_μB": 0, "highest_filled_orbital": {"eV": 1.44, "percent_on_the_guest": 57}, "lowest_empty_orbital": {"eV": 5.91, "percent_on_the_guest": 11}}}}, "DD-RSH-CAM": {"moments_and_shares": "Hirshfeld's and Voronoi's, in our DFT code", "by_charge": {"+4": {"nearest_atoms_Å": {"O": [1.98, 1.98, 1.98, 1.98, 1.98, 1.98]}, "largest_move_of_a_host_atom_Å": 0.25, "the_cell's_moment_μB": 0, "highest_filled_orbital": {"eV": -0.2, "percent_on_the_guest": 0}, "lowest_empty_orbital": {"eV": 4.7, "percent_on_the_guest": 43}}, "+3": {"nearest_atoms_Å": {"O": [2.0, 2.0, 2.01, 2.01, 2.2, 2.2]}, "largest_move_of_a_host_atom_Å": 0.21, "the_cell's_moment_μB": 1, "moment_on_the_guest_μB": 0.56, "highest_filled_orbital": {"eV": 0.46, "percent_on_the_guest": 30}, "lowest_empty_orbital": {"eV": 4.66, "percent_on_the_guest": 46}}, "+2": {"nearest_atoms_Å": {"O": [2.16, 2.16, 2.16, 2.16, 2.16, 2.16], "Sc": [2.66, 2.66, 2.66, 2.66, 2.67, 2.67]}, "largest_move_of_a_host_atom_Å": 0.18, "the_cell's_moment_μB": 2, "moment_on_the_guest_μB": 1.25, "highest_filled_orbital": {"eV": 0.5, "percent_on_the_guest": 29}, "lowest_empty_orbital": {"eV": 5.55, "percent_on_the_guest": 59}}, "+1": {"nearest_atoms_Å": {"O": [2.18, 2.21, 2.25, 2.32, 2.36, 2.45], "Sc": [2.49, 2.49, 2.53, 2.58]}, "largest_move_of_a_host_atom_Å": 0.33, "the_cell's_moment_μB": 1, "moment_on_the_guest_μB": 0.74, "highest_filled_orbital": {"eV": 1.71, "percent_on_the_guest": 52}, "lowest_empty_orbital": {"eV": 6.29, "percent_on_the_guest": 64}}, "0": {"nearest_atoms_Å": {"O": [2.18, 2.18, 2.18], "Sc": [2.41, 2.41, 2.41]}, "largest_move_of_a_host_atom_Å": 0.23, "the_cell's_moment_μB": 0, "highest_filled_orbital": {"eV": 1.5, "percent_on_the_guest": 57}, "lowest_empty_orbital": {"eV": 7.36, "percent_on_the_guest": 16}}}}}, "structure": {"host": {"relaxed_in": "r²SCAN", "relaxed_by": "our DFT code", "cell": {"a": 9.834}, "sites": [["Sc", "8a", 0, 0, 0], ["Sc", "24d", 0.2859, 0, 0.25], ["O", "48e", 0.0955, 0.1415, 0.6312]], "starting_structure": "a measured one from the Crystallography Open Database"}, "defect_in_r²SCAN": {"supercell_vectors_Å": [[0.0, 0.0, -9.834], [0.0, 9.834, 0.0], [9.834, 0.0, 0.0]], "the_16_nearest_atoms_from_the_guest_by_charge_Å": {"+4": [["O", 1.15, -1.37, -0.93], ["O", -1.37, -0.93, -1.15], ["O", 1.37, 0.93, 1.15], ["O", 0.93, 1.15, -1.37], ["O", -0.93, -1.15, 1.37], ["O", -1.15, 1.37, 0.93], ["Sc", -0.34, -2.7, -0.01], ["Sc", 0.01, -0.33, -2.7], ["Sc", 2.7, 0.02, -0.33], ["Sc", -0.01, 0.34, 2.7], ["Sc", -2.7, -0.01, 0.33], ["Sc", 0.33, 2.7, 0.01], ["O", 3.43, -1.05, 1.19], ["O", 1.19, -3.43, 1.06], ["O", 1.05, -1.18, 3.44], ["O", -3.44, 1.06, -1.19]], "+3": [["O", 0.96, 1.14, -1.38], ["O", -0.96, -1.14, 1.38], ["O", -1.13, 1.4, 0.98], ["O", 1.13, -1.4, -0.98], ["O", 1.51, 1.07, 1.21], ["O", -1.51, -1.07, -1.21], ["Sc", -2.67, -0.03, 0.32], ["Sc", 2.67, 0.03, -0.32], ["Sc", -0.03, -0.37, -2.66], ["Sc", 0.03, 0.37, 2.66], ["Sc", -0.37, -2.67, -0.03], ["Sc", 0.37, 2.67, 0.03], ["O", -1.17, 3.41, -1.05], ["O", 1.17, -3.41, 1.05], ["O", -1.06, 1.17, -3.42], ["O", 1.06, -1.17, 3.42]], "+2": [["O", 1.49, 1.06, 1.17], ["O", -1.49, -1.06, -1.17], ["O", -1.17, 1.49, 1.06], ["O", 1.17, -1.49, -1.06], ["O", 1.06, 1.17, -1.5], ["O", -1.06, -1.17, 1.5], ["Sc", -0.37, -2.64, -0.01], ["Sc", 0.37, 2.64, 0.01], ["Sc", -0.01, 0.37, 2.64], ["Sc", 0.01, -0.37, -2.64], ["Sc", -2.64, -0.01, 0.37], ["Sc", 2.64, 0.01, -0.37], ["O", -3.41, 1.06, -1.17], ["O", -1.17, 3.41, -1.06], ["O", 1.17, -3.41, 1.06], ["O", -1.06, 1.17, -3.41]], "+1": [["O", -0.1, -0.13, 2.17], ["O", -2.18, -0.08, 0.24], ["O", 2.24, -0.17, -0.11], ["O", 0.03, 0.27, -2.31], ["O", 0.0, 2.33, -0.33], ["Sc", 1.53, 1.41, 1.33], ["O", 0.46, -2.43, -0.16], ["Sc", -1.19, -1.79, 1.25], ["Sc", -1.6, 1.35, -1.4], ["Sc", 1.4, -1.36, -1.73], ["O", 0.36, 2.62, 2.46], ["O", -2.3, -2.79, -0.21], ["O", -2.67, -0.15, -2.46], ["O", 2.63, 0.26, 2.59], ["Sc", -1.15, 3.33, 1.13], ["O", -0.05, -2.42, -2.83]], "0": [["O", 1.15, 1.71, 0.64], ["O", 0.63, -1.16, -1.7], ["O", -1.71, -0.64, 1.15], ["Sc", -0.58, 0.95, 2.14], ["Sc", 2.14, 0.58, -0.95], ["Sc", -0.96, -2.14, -0.58], ["O", 0.63, 1.67, -2.09], ["O", -2.1, -0.63, -1.67], ["O", -1.68, 2.09, 0.63], ["Sc", -0.13, 2.97, -0.5], ["Sc", -0.5, 0.13, -2.97], ["Sc", -2.97, 0.5, -0.13], ["O", 2.92, -0.53, 0.62], ["O", 0.62, -2.92, 0.54], ["O", 0.53, -0.62, 2.92], ["Sc", 1.89, -1.89, 1.89]]}}}, "notes": {"on all the methods": ["Charges from +4 to 0 were calculated, in a supercell of 80 atoms whose images lie 9.8 Å apart. There, at one mean-value k-point, away from Γ, VASP relaxed 150 defect structures with PBEsol, and then, with r²SCAN, the best at each charge that the defect held. A relaxation stops, often at its first step in the second functional, once it is predicted to gain under 4 meV more in the first or 8 meV in the second (16 after its first step), and that gain is counted. One that runs out of steps may have up to 50 meV left. The size correction (after Kumagai and Oba) uses a static permittivity of 15.6. Of the structures in PBEsol, 120 began from random places, at charges of +4, +3, +2, +1 and 0. An earlier best structure at each such charge was also relaxed further in PBEsol, towards a tolerance of 0.2 meV. Where PBEsol left other forms near the best there, the lowest few were relaxed in r²SCAN too. Last, five in PBEsol began from the best structure of a nearby charge. That stage, with its finds carried to nearby charges, lowered the first supercell's own state by 0.09 eV at +1.", "No charge more positive than +4 was calculated, though it may reach one, so a level may be missing, and the formation energy too high.", "Only its likeliest places and some random ones were calculated, so a lower one may have been missed.", "A guest that takes a host atom's site, and leaves that atom between the others, can count as this defect too, but the search often misses such forms. The values aren't compared with those of the two as separate defects, which may cost less.", "Only the nearest neighbours are listed, so longer bonds may be left out.", "Every value leaves out spin–orbit coupling, which in r²SCAN hardly changes the host's gap.", "The host was relaxed with its symmetry kept. On a coarser k-mesh that both codes took, VASP's gap with the supercell's PAW files differs from our DFT code's in HSE06 by −0.010 eV (−0.2%), and in DD-RSH-CAM by +0.015 eV (+0.2%).", "DD-RSH-CAM's share of exact exchange comes from the electronic permittivity in r²SCAN, and wasn't made self-consistent. Fitted to the screening in the random-phase approximation on r²SCAN's bands, its inverse range is 1.45 Å⁻¹.", "The search can still miss a lower structure. In 91 settled defects of a random sample, twelve further random starting structures at each charge that they held lowered the least energy at some Fermi level by over 0.1 eV in 11, in r²SCAN's first supercell. The median of those falls was 0.4 eV (17% of the gap), and the largest 1.9 eV. Counting unstable charges too, 27 of 424 states fell by over 0.1 eV. This record's search had one more round than was tested there, and how often that still misses a structure wasn't measured.", "At a charge of +1, the search's last stage replaced its earlier state, for a gain of under 0.5 eV. That earlier state could still be the lower in a larger supercell or a hybrid.", "To scale any error here, 0.1 eV is 1.8% of this crystal's gap in HSE06. The tests and other runs of ours that the methods' notes cite mostly used earlier builds of the programs."], "on r²SCAN": ["Aligned by the mean electrostatic potential, HSE06's valence-band top lies 0.68 eV below r²SCAN's, and its conduction-band bottom 0.57 eV above r²SCAN's, whose gap is 4.45 eV with the supercell's settings. Unless it is said below, a deep level stays put while those edges move, so its depth changes by that edge's shift.", "With r²SCAN, VASP also relaxed the states that are stable or nearly so in a larger supercell, of 160 atoms whose images lie 13.9 Å apart, and corrected them likewise. That changed their energies by +0.13 eV at +4, +0.07 eV at +3, 0.00 eV at +2, −0.05 eV at +1 and −0.04 eV at 0. The results include those changes, while the structures and the relaxation that follows a capture are the first cell's. Any other charge takes the change of the nearest one that was repeated. Counting from the valence-band top, the first cell alone gave (+4/+3) at 1.09 eV; (+3/+2) at 1.43 eV; (+2/+1) at 2.34 eV; (+1/0) at 2.87 eV.", "At a charge of +2, with two unpaired electrons and 55% of the atoms' spin on one Pd, it has 6 O at 2.18 Å. At a charge of +1, with one unpaired electron and 62% of the atoms' spin on one Pd, it has 6 O at 2.17 to 2.48 Å and 4 Sc at 2.48 to 2.61 Å. At a charge of +3, with one unpaired electron and 50% of the atoms' spin on one Pd, it has 6 O at 2.03 to 2.21 Å. At a charge of +4, it has 6 O at 2.02 Å. At a charge of 0, it has 3 O at 2.16 Å and 3 Sc at 2.42 Å.", "At a charge of 0 the defect can capture a hole from the valence-band top, which frees 2.89 eV. Its luminescence isn't settled, since in one parabola the forces would account for under half of the relaxation within the cell (as where a bond forms or breaks, or more rarely where one k-point sets the two states' unlike orientations apart in energy). The atoms then move, by 13.1 amu^½ Å in mass-weighted distance. Any error in HSE06's gap passes into these energies.", "Where Pd has a partly filled d or f shell, its levels are less sure, since r²SCAN misplaces such a shell. No run was made at a negative charge, since the search stops where PBEsol shows no level of the defect's own for more electrons, so such a state isn't ruled out.", "With the Fermi level less than 0.72 eV above the valence-band top its energy is below zero, so it would form until it had pushed the Fermi level back.", "The size correction reaches 2.7 eV in the first supercell, so the energy at a charge of +4 and +3 is less sure. HSE06 often makes so wide a gap too narrow, by a few tenths of an eV or, in the widest, by over 2 eV, so levels may lie further from one edge or both than is given, and one just inside the true gap may be missed. The edges' error also passes into the formation energies of charged states, and of those with a shallow or localised carrier.", "The chemical potentials rest on energies at 0 K in r²SCAN, by our DFT code, of the elements, the host and any competing phases, each relaxed within its symmetry and searched for lower magnetic states in small cells. Those phases were picked from lists of known and predicted crystals by earlier calculations and learned potentials' estimates, so one may have been missed. Unmeasured cells that seem to be only the host with a little of the guest weren't counted."], "on HSE06": ["Our DFT code then relaxed the perfect cell and six of the defect's structures in HSE06, on the same lattice. The perfect cell's atoms moved by up to 0.01 Å, which gained 0.01 eV, and the defect's structures were given the same moves beforehand. The valence-band top and the gap of 5.71 eV are HSE06's by our DFT code for the crystal's own cell, whose atoms were relaxed likewise, but on a k-mesh and with its symmetry kept. That widened the gap by 0.02 eV.", "At each structure's end our DFT code searched for a lower electronic state, with the net spin free. The atoms were held in that search, so it can miss a state that is lower only once they have moved. For the states that count it found none more than 0.03 eV lower.", "With r²SCAN, VASP also relaxed the states that are stable or nearly so in a larger supercell, of 160 atoms whose images lie 13.9 Å apart, and corrected them likewise. That changed their energies by +0.13 eV at +4, +0.07 eV at +3, 0.00 eV at +2, −0.05 eV at +1 and −0.04 eV at 0. HSE06 wasn't run in that cell, and its energies at those charges are given the same changes. Any other charge takes the change of the nearest one that was repeated.", "As the Fermi level rises through the gap, the defect's charge goes from +4 to +3, then +2, then +1, then 0. (+4/+3) lies 1.07 eV above the valence-band top and 4.64 eV below the conduction-band bottom. (+3/+2) lies 1.30 eV above the valence-band top and 4.42 eV below the conduction-band bottom. (+2/+1) lies 2.28 eV above the valence-band top and 3.43 eV below the conduction-band bottom. (+1/0) lies 2.98 eV above the valence-band top and 2.73 eV below the conduction-band bottom. No negative state was found to be stable in the gap.", "Counting from the valence-band top, the study from r²SCAN's energies, in HSE06's gap of 5.69 eV on r²SCAN's structure, has (+4/+3) at 1.04 eV; (+3/+2) at 1.35 eV; (+2/+1) at 2.29 eV; (+1/0) at 2.89 eV.", "At a charge of +2, with two unpaired electrons and 57% of the atoms' spin on one Pd, it has 6 O at 2.17 Å. At a charge of +3, with one unpaired electron and 51% of the atoms' spin on one Pd, it has 6 O at 2.02 to 2.21 Å. At a charge of +1, with one unpaired electron and 65% of the atoms' spin on one Pd, it has 6 O at 2.17 to 2.46 Å and 4 Sc at 2.49 to 2.60 Å. At a charge of +4, it has 6 O at 1.99 Å. At a charge of 0, it has 3 O at 2.16 Å and 3 Sc at 2.42 Å.", "The defect's own relaxation in HSE06 gained 0.06 eV at +4, 0.02 eV at +3, 0.01 eV at +2, 0.02 eV at +1 and 0.01 eV at 0.", "At a charge of 0 the defect can capture a hole from the valence-band top, which frees 2.98 eV. Its luminescence isn't settled, since in one parabola the forces would account for under half of the relaxation within the cell (as where a bond forms or breaks, or more rarely where one k-point sets the two states' unlike orientations apart in energy). The atoms then move, by 12.8 amu^½ Å in mass-weighted distance. Any error in HSE06's gap passes into these energies.", "Where Pd has a partly filled d or f shell, its levels are less sure, since its starting structures and spins come from semilocal functionals, and a hybrid too can misplace such a shell. No run was made at a negative charge, since the search stops where PBEsol shows no level of the defect's own for more electrons, so such a state isn't ruled out.", "The charge +3 is stable by only 0.11 eV, which is within this method's error, so it may not be stable at all. HSE06 often makes so wide a gap too narrow, by a few tenths of an eV or, in the widest, by over 2 eV, so levels may lie further from one edge or both than is given, and one just inside the true gap may be missed."], "on DD-RSH-CAM": ["Our DFT code then relaxed the perfect cell and six of the defect's structures in DD-RSH-CAM, on the same lattice. The perfect cell's atoms moved by up to 0.01 Å, which gained 0.05 eV, and the defect's structures were given the same moves beforehand. The valence-band top and the gap of 7.28 eV are DD-RSH-CAM's by our DFT code for the crystal's own cell, whose atoms were relaxed likewise, but on a k-mesh and with its symmetry kept. That widened the gap by 0.05 eV. DD-RSH-CAM's share of exact exchange falls from 100% at short range to 24% at long range, which is the inverse of the crystal's electronic permittivity, and is half way between at 0.3 Å.", "At each structure's end our DFT code searched for a lower electronic state, with the net spin free. The atoms were held in that search, so it can miss a state that is lower only once they have moved. For the states that count it found none more than 0.03 eV lower.", "With r²SCAN, VASP also relaxed the states that are stable or nearly so in a larger supercell, of 160 atoms whose images lie 13.9 Å apart, and corrected them likewise. That changed their energies by +0.13 eV at +4, +0.07 eV at +3, 0.00 eV at +2, −0.05 eV at +1 and −0.04 eV at 0. DD-RSH-CAM wasn't run in that cell, and its energies at those charges are given the same changes. Any other charge takes the change of the nearest one that was repeated.", "As the Fermi level rises through the gap, the defect's charge goes from +4 to +3, then +2, then +1, then 0. (+4/+3) lies 1.73 eV above the valence-band top and 5.55 eV below the conduction-band bottom. (+3/+2) lies 1.81 eV above the valence-band top and 5.47 eV below the conduction-band bottom. (+2/+1) lies 3.11 eV above the valence-band top and 4.17 eV below the conduction-band bottom. (+1/0) lies 4.02 eV above the valence-band top and 3.26 eV below the conduction-band bottom. No negative state was found to be stable in the gap.", "Counting from the valence-band top, the study from r²SCAN's energies, in HSE06's gap of 5.7 eV, has (+4/+3) at 1.04 eV; (+3/+2) at 1.35 eV; (+2/+1) at 2.29 eV; (+1/0) at 2.89 eV. That puts (+4/+3) 4.66 eV, (+3/+2) 4.35 eV, (+2/+1) 3.40 eV and (+1/0) 2.80 eV below HSE06's conduction-band bottom.", "At a charge of +2, with two unpaired electrons and 59% of the atoms' spin on one Pd, it has 6 O at 2.16 Å. At a charge of +3, with one unpaired electron and 53% of the atoms' spin on one Pd, it has 6 O at 2.00 to 2.20 Å. At a charge of +1, with one unpaired electron and 68% of the atoms' spin on one Pd, it has 6 O at 2.18 to 2.45 Å and 4 Sc at 2.49 to 2.58 Å. At a charge of +4, it has 6 O at 1.98 Å. At a charge of 0, it has 3 O at 2.18 Å and 3 Sc at 2.41 Å.", "The defect's own relaxation in DD-RSH-CAM gained 0.16 eV at +4, 0.07 eV at +3, 0.02 eV at +2, 0.03 eV at +1 and 0.03 eV at 0.", "At a charge of 0 the defect can capture a hole from the valence-band top, which frees 4.02 eV. Its luminescence isn't settled, since in one parabola the forces would account for under half of the relaxation within the cell (as where a bond forms or breaks, or more rarely where one k-point sets the two states' unlike orientations apart in energy). The atoms then move, by 12.6 amu^½ Å in mass-weighted distance. Any error in DD-RSH-CAM's gap passes into these energies.", "Where Pd has a partly filled d or f shell, its levels are less sure, since its starting structures and spins come from semilocal functionals, and a hybrid too can misplace such a shell. No run was made at a negative charge, since the search stops where PBEsol shows no level of the defect's own for more electrons, so such a state isn't ruled out.", "The charge +3 is stable by only 0.04 eV, which is within this method's error, so it may not be stable at all. In our tests on oxides of Zn, Cd or main-group metals, DD-RSH-CAM's gap was usually wider than the measured one, in nine of them by 0.7 eV on average. So this gap may be too wide, and levels may lie nearer one edge or both than is given."]}, "run_times": ["HSE06 single point, with a search for lower states, in our DFT code (80 atoms): 18 s on one H200.", "HSE06 relaxation, with a search for lower states, in our DFT code (80 atoms): 15 s on one H200.", "HSE06 band edges of the host in our DFT code (40 atoms): 44 s on 16 vCPUs (AMD EPYC).", "HSE06 relaxation of the host's own cell in our DFT code (40 atoms): 368 s on 8 vCPUs (Intel Xeon).", "HSE06 band edges of the host in our DFT code (40 atoms): 79 s on 8 vCPUs (AMD EPYC).", "HSE06 relaxation, with a search for lower states, in our DFT code, 7 runs (81 atoms): 914 to 1,735 s each on 8 vCPUs (Intel Xeon).", "DD-RSH-CAM single point, with a search for lower states, in our DFT code, 2 runs (80 to 81 atoms): 509 to 3,635 s each on 8 vCPUs (AMD EPYC, Intel Xeon).", "DD-RSH-CAM relaxation, with a search for lower states, in our DFT code, 8 runs (80 to 81 atoms): 453 to 3,388 s each on 8 vCPUs (AMD EPYC, Intel Xeon).", "DD-RSH-CAM band edges of the host in our DFT code, 2 runs (40 atoms): 67 to 193 s each on 16 vCPUs (AMD EPYC, Intel Xeon).", "DD-RSH-CAM relaxation of the host's own cell in our DFT code (40 atoms): 847 s on 8 vCPUs (Intel Xeon).", "HSE06 single point, with a search for lower states, in our DFT code (81 atoms): 1,874 s on 8 vCPUs (Intel Xeon).", "HSE06 single point of a reference in our DFT code (1 atoms): 21 s on 8 vCPUs (AMD EPYC).", "r²SCAN single point, with a search for lower states, in our DFT code, 6 runs (80 to 81 atoms): 55 to 258 s each on 8 vCPUs (AMD EPYC, Intel Xeon).", "r²SCAN single point of a reference in our DFT code (1 atoms): 3 s on 8 vCPUs (AMD EPYC).", "G₀W₀ of the host in our DFT code (40 atoms): 17 s on 16 vCPUs (AMD EPYC).", "G₀W₀ of a doped supercell in our DFT code, 2 runs (81 atoms): 70 to 75 s each on 16 vCPUs (AMD EPYC)."]}